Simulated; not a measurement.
{"formula": "CsB3O5", "space_group": "P2_12_12_1", "property": "the gap and the moments in HISS, a hybrid with two range separations", "method": {"name": "a middle-range hybrid, starting from the crystal as relaxed in r²SCAN", "program": "dft", "run_in": "HISS", "in_general": "HISS has exact exchange only at middle range (Lucero et al., 2012). Spin–orbit coupling and zero-point motion are left out. Allowing for those, in our tests it usually beat HSE06 in main-group semiconductors above 1.5 eV (tetrahedral ones mostly within 0.3), copper and silver halides, and wide-gap ionic crystals, though there it stays too narrow. Narrower gaps were too wide, and transition-metal oxides' by up to 3 eV. The DFT code gives the levels and the moments, and our own scripts find the band edges among them.", "caveats": ["The authors of HISS fitted its three parameters partly to the band gaps of a small set of solids, and this crystal may have been among them."]}, "notes": ["The DFT code calculated the crystal as relaxed in r²SCAN, with no atom moved, in HISS, which has exact exchange only at middle range, on PBE: at most 36%, where two electrons are 0.8 Å apart, and none where they meet or are far apart."], "values": {"band_gap_by_HISS_in_eV": 8.11, "excess_of_the_least_direct_gap_over_the_band_gap_by_HISS_in_eV": 0.04}, "structure": {"cell": {"a": 6.047, "b": 8.48, "c": 9.599}, "sites": [["Cs", "4a", 0.0072, 0.2359, 0.1326], ["B", "4a", 0.0306, 0.9255, 0.8038], ["B", "4a", 0.071, 0.1472, 0.6445], ["B", "4a", 0.2364, 0.6275, 0.033], ["O", "4a", 0.0447, 0.7697, 0.7745], ["O", "4a", 0.0891, 0.5619, 0.944], ["O", "4a", 0.1277, 0.4804, 0.6026], ["O", "4a", 0.1682, 0.03, 0.7387], ["O", "4a", 0.2502, 0.2159, 0.5608]], "relaxed_in": "r²SCAN", "starting_structure": "a measured one from the Crystallography Open Database"}, "notes_on_the_results": {"notes": ["Band gap (HISS): 8.11 eV, indirect, from the zone-boundary point k = (0, 0.5, 0) to Γ. The least direct gap is 8.16 eV, at Γ. r²SCAN's own gap is 6.13 eV, from a point near k = (0, 0.23, 0) to Γ, and its least direct gap is 6.15 eV. Here k is in the reciprocal axes of the conventional cell."]}, "run_times": {"this_calculation": ["HISS single point with band energies (36 atoms, 12 k-points, bands at 7 k-points): 2.8 min on 16 vCPUs (AMD EPYC)."]}}